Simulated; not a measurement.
{"formula": "ZrTeS4", "space_group": "Pmn2_1", "property": "Bader charges", "method": {"name": "r²SCAN+rVV10, with Bader's analysis of the density", "program": "our DFT code", "known_error": "In our tests on over 100 crystals, our DFT code's and VASP's mean charges of an element differed by 0.01 e in the median, and by about 0.3 e at most, in perchlorates, where our DFT code's match a calculation with all the electrons."}, "notes": ["Sites are numbered by element in the order of the structure's list, and are given only where an element's atoms differ by 0.05 e or more.", "A Bader charge is not an oxidation state: in a salt it's usually smaller, and in an alloy it also counts how the atoms share the space.", "Our own script averages the atoms' charges, and gives any maximum of the density on a bond between two like atoms of a non-metal or metalloid to those atoms.", "The values leave out spin–orbit coupling.", "The remaining notes are on the crystal's structure and ground state.", "The gap in r²SCAN+rVV10 is typically 20 to 30% too narrow, by our tests."], "caution": "The crystal's structure or ground state is in some doubt; see the notes after the results.", "structure": {"cell": {"a": 3.726, "b": 6.572, "c": 11.794}, "sites": [["Zr", "2a", 0, 0.0858, 0], ["Te", "2a", 0, 0.4154, 0.5008], ["S", "2a", 0, 0.0768, 0.3793], ["S", "2a", 0, 0.4085, 0.8753], ["S", "2a", 0, 0.7638, 0.1257], ["S", "2a", 0, 0.75, 0.6214]], "relaxed_in": "r²SCAN+rVV10", "starting_structure": "a calculated one from the Open Quantum Materials Database"}, "values": {"mean_charges_e": {"Zr": 2.18, "Te": 1.31, "S": -0.87}, "charges_of_unlike_sites_e": {"S1": -0.96, "S2": -0.79, "S3": -0.79, "S4": -0.95}, "mean_basin_volumes_Å3": {"Zr": 12.6, "Te": 18.9, "S": 28.2}}, "ground_state": {"method": "r²SCAN+rVV10", "program": "our DFT code", "energy_above_hull_meV_per_atom": 106, "magnetic_order": "none"}, "notes_on_the_results": {"notes": ["The remaining notes are on the crystal's structure and ground state.", "The crystal's relaxation moved far from the starting structure."]}, "run_times": {"this_property": ["Our DFT code, r²SCAN+rVV10 single point with Bader charges (12 atoms, 150 k-points): 39 s on 4 vCPUs (Intel Xeon)."]}}